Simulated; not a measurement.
{"formula": "Ir2In9", "space_group": "P2_1/c", "property": "relaxed structure and formation energy", "method": {"name": "r²SCAN", "program": "dft", "known_error": "On alloys and other crystals with few anions or none in our tests, it missed measured formation enthalpies by 0.05 eV per atom and volumes by 1.5% on average. Its competing phases and elements may have used any of our builds. Put on one zero, their energies agreed within 0.13 meV per atom in nine of ten, but about one magnetic run in fifty ended in another state."}, "notes": ["A learned potential took the relaxation's first steps, and DFT finished it. No distortion of lower symmetry was looked for, except any that an order of spins or orbitals brings, so the crystal may be unstable against one.", "The hull is built from a list of measured and predicted phases of these elements, in the same method. Most of those were relaxed by a learned potential and then loosely by DFT, which in a few left the potential's cell as it was.", "In our tests the cohesive energies of 22 transition metals missed by 0.4 eV per atom on average, and a compound carries its elements' errors in proportion.", "The states at the Fermi level are averaged over about 0.1 eV.", "A label such as In1 counts that element's sites, in the structure's order.", "The formation energy is relative to fcc Ir and tetragonal In."], "values": {"formation_energy_eV_per_atom": -0.212, "energy_above_hull_meV_per_atom": 0, "cohesive_energy_eV_per_atom": 3.47, "band_gap_eV": 0.0, "states_at_fermi_level_per_eV_per_atom": 0.26, "unenhanced_sommerfeld_coefficient_mJ_per_K2_per_mol_of_atoms": 0.62, "density_g_per_cm3": 9.76, "volume_Å3_per_atom": 21.93, "magnetic_order": "none", "formation_energy_with_spin_orbit_eV_per_atom": -0.206, "band_gap_with_spin_orbit_eV": 0.0, "states_at_fermi_level_with_spin_orbit_per_eV_per_atom": 0.26, "dimensions_of_bonding": 3, "is_polar": false, "nearest_neighbours_Å": {"Ir–In": 2.67}, "neighbours": {"Ir": "9 In at 2.67 to 2.90 Å", "In1": "2 Ir at 2.67 Å (180° apart) and 8 In at 3.06 to 3.14 Å", "In2": "2 Ir at 2.78 and 2.81 Å and 8 In at 3.04 to 3.40 Å", "In3": "2 Ir at 2.81 and 2.83 Å and 10 In at 3.04 to 3.60 Å", "In4": "2 Ir at 2.88 and 2.90 Å and 10 In at 3.08 to 3.27 Å [distorted cuboctahedron]", "In5": "2 Ir at 2.77 and 2.80 Å and 8 In at 3.08 to 3.60 Å"}, "lowest_mixture_of_other_formulas": [{"formula": "IrIn3", "space_group": "Pnma", "share_of_atoms": 0.727, "formation_energy_eV_per_atom": -0.269, "structure_is_from": "the Materials Project"}, {"formula": "In", "space_group": "Cmce", "share_of_atoms": 0.273, "formation_energy_eV_per_atom": -0.019, "lies_below_the_elements_reference": true, "structure_is_by_analogy": true}], "energy_above_that_mixture_meV_per_atom": -11}, "structure": {"cell": {"a": 7.029, "b": 7.041, "c": 9.765, "beta": 93.33}, "sites": [["Ir", "4e", 0.2614, 0.1233, 0.8335], ["In", "2a", 0, 0, 0], ["In", "4e", 0.0932, 0.7121, 0.2294], ["In", "4e", 0.2079, 0.1121, 0.546], ["In", "4e", 0.3942, 0.6951, 0.497], ["In", "4e", 0.4051, 0.0237, 0.2701]], "relaxed_in": "r²SCAN", "before_relaxation": {"source": "a guess, made by putting other elements into another crystal's structure, and relaxing or resizing it with learned potentials", "space_group": "P2_1/c", "cell": {"a": 7.002, "b": 7.004, "c": 9.832, "beta": 94.35}, "sites": [["Ir", "4e", 0.2629, 0.1251, 0.837], ["In", "2a", 0, 0, 0], ["In", "4e", 0.09, 0.7066, 0.2272], ["In", "4e", 0.2099, 0.111, 0.5486], ["In", "4e", 0.3925, 0.696, 0.4967], ["In", "4e", 0.4026, 0.0193, 0.2712]]}}, "notes_on_the_results": {"notes": ["The values with spin–orbit coupling rest on a further run, with no atom moved. All the others leave it out. The coupling's change in the states at the Fermi level is only rough, above all near a band's edge, since its tetrahedra aren't corrected for the bands' curvature.", "No other structure of this formula was found to lie lower.", "The relaxed crystal is itself among the listed phases, one built by analogy with a form of Ir₂Al₉.", "No lower state came from starting with parallel or opposed spins."]}, "run_times": {"relaxation_and_ground_state": ["The learned potential PET-MAD, first guess at the structure, which DFT may not use (22 atoms): 10 s on 4 vCPUs (AMD EPYC).", "r²SCAN single point, 11 runs: from 5 s (22 atoms, 72 k-points, light settings) to 58 s (44 atoms, 36 k-points, spin-polarised, light settings) on 16 vCPUs, summing to 5.4 min.", "r²SCAN relaxation (22 atoms, 90 k-points, 7 steps): 24 s on 16 vCPUs (AMD EPYC).", "r²SCAN single point with band energies (22 atoms, 96 k-points, bands at 162 k-points): 71 s on 16 vCPUs (Intel Xeon).", "r²SCAN single point with density of states (22 atoms, 40 k-points, 320-point k-mesh for the density of states): 52 s on 16 vCPUs (Intel Xeon).", "r²SCAN+SOC single point with density of states (22 atoms, 40 k-points, 320-point k-mesh for the density of states): 54 s on 16 vCPUs (AMD EPYC).", "Together these used 2.3 vCPU-hours."]}}